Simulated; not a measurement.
{"formula": "C6H6CdN8O4", "space_group": "C2/c", "property": "relaxed structure and formation energy", "method": {"name": "r²SCAN+rVV10", "program": "dft", "known_error": "On molecular and organic crystals with hydrogen in our tests, none with a Hubbard U, it put 14 formation energies 0.1 eV per atom below their measured enthalpies, and made volumes 5% too small, on average. Its competing phases and elements may have used one too. Put on one zero, their energies agreed within 0.13 meV per atom in nine of ten, but about one magnetic run in fifty ended in another state."}, "notes": ["The hull is built from a list of measured and predicted phases of these elements, in the same method. Most of those were relaxed by a learned potential and then loosely by DFT, which in a few left the potential's cell as it was.", "The formation energy leaves out zero-point energy, which matters with so much hydrogen.", "An organic compound can lie far above the hull and still keep, since its bonds change only over high barriers.", "The groups are judged by their atoms' distances, and leave out bonds to metals.", "A label such as C1 counts that element's sites, in the structure's order.", "The formation energy is relative to hcp Cd, graphite, O₂ molecules, N₂ molecules and H₂ molecules.", "Our list of phases has no other structure of this formula, so none was compared.", "The gap in r²SCAN+rVV10 is typically 20 to 30% too narrow, by our tests."], "values": {"formation_energy_eV_per_atom": -0.269, "energy_above_hull_meV_per_atom": 278, "cohesive_energy_eV_per_atom": 4.72, "band_gap_eV": 4.44, "gap_is_direct": true, "least_direct_gap_eV": 4.44, "density_g_per_cm3": 2.31, "volume_Å3_per_atom": 10.56, "magnetic_order": "none", "covalent_groups_of_non_metals_per_formula_unit": {"C3H3N4O2": 2}, "dimensions_of_bonding": 3, "is_polar": false, "nearest_neighbours_Å": {"C–H": 1.08, "C–O": 1.25, "N–N": 1.29, "C–N": 1.32, "Cd–O": 2.27}, "neighbours": {"Cd": "4 O (2 at 2.27 and 2 at 2.30 Å) and 2 N at 2.37 Å [CdO₄N₂ octahedron, angles 84 to 101°]", "C1": "2 O at 1.25 and 1.26 Å (127° apart) and 1 C at 1.53 Å", "C2": "2 H at 1.09 Å (109° apart), 1 N at 1.45 Å and 1 C at 1.53 Å (N–C–C 113°)", "C3": "1 H at 1.08 Å and 2 N at 1.32 and 1.33 Å (N–C–N 108°)", "O1 and O2": "1 C at 1.25 to 1.26 Å and 1 Cd at 2.27 to 2.30 Å (C–O–Cd 123 to 125°)", "N1 and N4": "2 N at 1.29 to 1.35 Å (107 to 110° apart)", "N2": "1 C at 1.32 Å, 1 N at 1.35 Å (C–N–N 107°) and 1 Cd at 2.37 Å", "N3": "2 C at 1.33 and 1.45 Å and 1 N at 1.34 Å", "H1, H2 and H3": "1 C at 1.08 to 1.09 Å"}, "lowest_mixture_of_other_formulas": [{"formula": "C3H6N6", "space_group": "P2_1/c", "share_of_atoms": 0.3, "formation_energy_eV_per_atom": -0.23}, {"formula": "NH4CH2O2N", "space_group": "Ibam", "share_of_atoms": 0.22, "formation_energy_eV_per_atom": -0.731, "structure_is_from": "the Materials Project"}, {"formula": "CdCO3", "space_group": "R-3c", "share_of_atoms": 0.2, "formation_energy_eV_per_atom": -1.547, "structure_is_from": "the Materials Project"}, {"formula": "N2", "space_group": "P4_2/mnm", "share_of_atoms": 0.16, "formation_energy_eV_per_atom": -0.047, "structure_is_from": "the Materials Project"}, {"formula": "C", "share_of_atoms": 0.12}], "energy_above_that_mixture_meV_per_atom": 278}, "measured": ["Measured at 298 K: a = 14.764 Å, b = 8.853 Å, c = 9.509 Å and β = 118.49° (Liu et al., Journal of Solid State Chemistry, 2015; COD 1561978). The relaxed volume is 3.4% smaller. In the measured cell, the relaxed fractional coordinates put every atom but H within 0.09 Å of its measured place, and every H within 0.24 Å. A measured place of H is often rough, above all where it was found with X-rays, which hardly see H and put it too near the atom that it is bonded to.", "Measured: volume 10.92 Å³/atom (296 K, diffraction).", "Measured: volume 10.92 Å³/atom (293 K, diffraction)."], "structure": {"cell": {"a": 14.634, "b": 8.61, "c": 9.43, "beta": 117.33}, "sites": [["Cd", "4e", 0, 0.0374, 0.25], ["C", "8f", 0.0334, 0.2341, 0.5482], ["C", "8f", 0.0882, 0.3557, 0.6789], ["C", "8f", 0.2241, 0.106, 0.245], ["O", "8f", 0.0337, 0.1541, 0.9377], ["O", "8f", 0.0573, 0.2278, 0.4369], ["N", "8f", 0.1629, 0.4736, 0.055], ["N", "8f", 0.1747, 0.0231, 0.3056], ["N", "8f", 0.1757, 0.4241, 0.6702], ["N", "8f", 0.2469, 0.0576, 0.9297], ["H", "8f", 0.0332, 0.4481, 0.6629], ["H", "8f", 0.1138, 0.3044, 0.7967], ["H", "8f", 0.1898, 0.1795, 0.141]], "relaxed_in": "r²SCAN+rVV10", "before_relaxation": {"source": "a measured one from the Crystallography Open Database", "space_group": "C2/c", "cell": {"a": 14.764, "b": 8.853, "c": 9.509, "beta": 118.49}, "sites": [["Cd", "4e", 0, 0.0356, 0.25], ["C", "8f", 0.0336, 0.2289, 0.5495], ["C", "8f", 0.0899, 0.3489, 0.6765], ["C", "8f", 0.2235, 0.1111, 0.2526], ["O", "8f", 0.032, 0.1526, 0.9345], ["O", "8f", 0.055, 0.2192, 0.4373], ["N", "8f", 0.1612, 0.4812, 0.0522], ["N", "8f", 0.1754, 0.0291, 0.3107], ["N", "8f", 0.1765, 0.4162, 0.665], ["N", "8f", 0.2497, 0.0515, 0.933], ["H", "8f", 0.0416, 0.428, 0.666], ["H", "8f", 0.1151, 0.3038, 0.7816], ["H", "8f", 0.1923, 0.1779, 0.1671]]}}, "notes_on_the_results": {"notes": ["DFT reaches this structure both by itself and after a learned potential has taken the relaxation's first steps. No distortion of lower symmetry was looked for, except any that an order of spins or orbitals brings, so the crystal may be unstable against one.", "The relaxed crystal is itself among the listed phases, and the Materials Project or the COD lists a sample in its space group.", "No moments survive from a start with parallel spins.", "The band gap is direct, at Γ. The conduction bands are as low at a point near k = (0.29, 0.24, −0.2), to within 0.01 eV. Here k is in the reciprocal axes of the conventional cell."]}, "run_times": {"relaxation_and_ground_state": ["The learned potential PET-MAD, first guess at the structure, which DFT may not use (50 atoms): 33 s on 4 vCPUs (AMD EPYC).", "r²SCAN+rVV10 single point, 3 runs (50 atoms): from 15 s (24 k-points, spin-polarised) to 19 s (72 k-points) on 16 vCPUs (AMD EPYC), summing to 51 s.", "r²SCAN+rVV10 relaxation, 2 runs (50 atoms): 26 s (16 k-points, 11 steps) and 31 s (24 k-points, 13 steps) on 16 vCPUs (AMD EPYC).", "r²SCAN+rVV10 single point with band energies, 2 runs (50 atoms, 24 k-points): 19 s (bands at 46 k-points) and 30 s (bands at 67 k-points) on 16 vCPUs (AMD EPYC).", "Together these used 44 vCPU-minutes."]}}